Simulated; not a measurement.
{"material": "amorphous SiO₂/largely crystalline HfO₂ with an oxide layer of Be", "family": "dipole layers between amorphous silica and largely crystalline hafnia", "design": {"dopant": "Be", "codopant": null, "share": 50}, "added_cations_1e14_per_cm2": {"Be": 7.26}, "method": "Learned potentials made this structure. NEP89 quenched the two films, and PET-MAD relaxed them, and then, with every mass set to 25 u, melted the middle of the stack at 5000 K, held it at 3200 K for 4.5 ps, cooled it to 1400 K in 9 ps and then to 100 K, and relaxed it. r²SCAN at 500 eV (PAW, Γ point, dipole correction) then relaxed it for up to 12 steps, towards 0.12 eV/Å. Atoms tagged 0 stayed where the potentials put them, and those tagged 2 moved as one body. The undoped stacks' and crystalline oxides' values were calculated beforehand in the DFT code, with the same PAW files. A threshold shift is the vacuum step of a blank, which is the same stack with a layer of HfO₂, less this stack's.", "check_against_measurements": "This method missed its check: for six elements, differences between mean shifts were 0.32 V off, where 0.25 was allowed and predicting no change gives 0.44. That supports a large change's direction, and not its size. The other quantities are unchecked. No measured shift was compared for Be.", "limits": "There is no silicon channel, gate metal or fixed charge, and the layer was put at the interface by hand. The potentials have no explicit long-range electrostatics. PET-MAD's energies favour large dipoles more than r²SCAN's do, so it probably exaggerates differences between layers. The slab's free faces can set its gap. The melt's height is fixed by an assumed volume for each oxide, which the added thickness mostly repeats.", "note": "This is one small glass. Its step scatters from glass to glass by 0.6 to 1.2 V, depending on the layer, so only the mean of many is a prediction. A state's shares are as the DFT code divides it among the atoms, and another division would give other shares.", "zero_of_the_shifts": "The blank only adds HfO₂ to HfO₂, which should shift nothing, yet its vacuum step lies 0.26 ± 0.05 V from that of the stack with no layer, for an unknown cause. So the zero of these shifts is unsure by about that much, and those from the blank were mostly more negative than the measured ones.", "threshold_shift_of_all_cells_V": {"mean": 0.151, "standard_error": 0.078, "cells": 127, "mean_from_the_stack_with_no_layer": 0.411}, "r2SCAN": {"vacuum_step_hafnia_less_silica_eV": -1.456, "slab_gap_eV": 4.084, "highest_filled_state_shares": {"O": 0.94, "Si": 0.03, "Hf": 0.01, "Be": 0.02}, "lowest_empty_state_shares": {"O": 0.39, "Si": 0.0, "Hf": 0.61, "Be": 0.0}, "threshold_shift_V": -0.398, "largest_force_left_eV_per_angstrom": 0.068, "dopants": {"Be": {"effective_coordination_number": 3.35, "oxygen_bond_angstrom": 1.602, "share_of_its_oxygens_on_Si": 0.65, "share_of_its_oxygens_on_Hf": 0.35}}, "Si_O_Si_bridges": 39, "oxygens_on_one_Si": 18, "O_O_bonds": 0}, "structure_from_the_learned_potentials": {"cell_angstrom": [10.5, 10.5, 28.0], "elements": "O O O O O O O O O O Si O O Si O Si O Si Si Si O O Si O Si Si O O O O O O O O O Si Si Si Si O O O O Si Si Si Si O O O O O O Si O Si Si Si O Si Si O O O Si O O O O O O O Hf O O Hf O O O Hf Hf O Hf O Hf Hf Hf Hf O Hf O O Hf O O O Hf Hf Hf O O O O O O O O O O O O Hf Hf O Hf Hf O O O Hf O O Hf O O O O O Hf O O O O O O Hf O O Hf O O O O Hf Be Be O Be Be Be O O O O O O Be Be O Be", "tags": "0000001010011001100101110011100000010111111100110101001010111010101111111112112222111122112121221122222111122212112212111111212121221221221122221111111111111111", "positions_angstrom": [[5.554, 1.892, 6.408], [6.562, 4.452, 5.9], [10.26, 9.547, 7.846], [0.335, 1.472, 8.964], [4.855, 10.169, 7.773], [3.696, 0.195, 5.432], [0.23, 1.488, 14.422], [0.95, 10.071, 5.519], [9.984, 8.7, 15.734], [6.982, 8.707, 7.874], [5.445, 3.518, 6.703], [5.449, 8.477, 12.618], [3.914, 10.366, 11.528], [2.313, 3.588, 6.336], [0.058, 5.784, 8.111], [4.538, 6.41, 9.718], [4.234, 2.197, 12.499], [0.138, 5.9, 6.497], [1.889, 1.726, 8.568], [4.368, 10.001, 15.506], [4.656, 7.613, 8.678], [1.229, 6.868, 10.169], [4.889, 7.687, 13.906], [7.796, 3.952, 10.204], [2.177, 0.62, 5.892], [10.296, 10.442, 9.174], [8.771, 4.019, 12.889], [1.706, 1.121, 12.32], [7.064, 1.877, 13.881], [8.821, 9.131, 5.815], [3.919, 3.954, 6.245], [5.776, 3.847, 8.292], [0.394, 7.495, 6.147], [2.238, 0.575, 7.501], [6.264, 9.827, 5.632], [5.401, 9.72, 11.622], [7.304, 8.705, 6.26], [3.15, 1.3, 11.554], [10.325, 6.255, 9.651], [5.984, 6.458, 14.042], [8.729, 0.115, 9.718], [5.97, 5.735, 9.982], [3.822, 7.045, 11.048], [2.493, 6.066, 10.758], [7.601, 5.665, 6.343], [6.919, 4.729, 9.096], [9.21, 10.009, 11.15], [2.782, 9.771, 15.267], [7.612, 5.646, 7.965], [3.302, 5.363, 9.46], [9.173, 5.46, 5.896], [9.405, 0.738, 12.276], [2.057, 3.175, 7.884], [10.387, 9.056, 6.303], [0.276, 9.746, 10.574], [5.102, 0.3, 6.289], [9.453, 8.84, 14.158], [5.566, 8.991, 8.638], [10.052, 5.007, 10.716], [0.381, 0.603, 13.072], [8.633, 4.7, 11.41], [7.103, 7.134, 5.806], [8.208, 9.838, 14.26], [1.957, 2.213, 5.47], [0.754, 1.81, 15.9], [1.336, 4.87, 5.986], [5.907, 9.349, 10.151], [8.438, 8.795, 11.803], [5.165, 3.042, 15.109], [9.078, 7.217, 9.85], [2.787, 1.695, 9.985], [6.411, 0.334, 12.234], [5.61, 4.918, 15.512], [6.832, 1.571, 16.589], [1.138, 7.035, 18.977], [1.306, 7.187, 21.035], [9.935, 2.299, 16.787], [8.411, 6.997, 18.873], [8.306, 5.822, 22.511], [10.056, 4.522, 22.14], [4.808, 1.938, 21.038], [4.808, 5.819, 22.508], [6.645, 5.832, 18.424], [4.04, 5.35, 16.762], [10.09, 0.724, 18.42], [9.402, 5.478, 14.656], [6.554, 9.771, 22.137], [6.559, 4.526, 22.138], [1.34, 1.633, 18.974], [6.357, 0.562, 18.244], [6.555, 8.299, 20.746], [0.724, 4.951, 14.65], [1.305, 1.937, 21.04], [6.263, 4.162, 17.413], [1.305, 8.627, 22.561], [8.304, 0.569, 22.515], [8.462, 8.112, 17.15], [10.272, 5.589, 18.418], [10.054, 9.773, 22.138], [3.057, 3.048, 20.754], [10.056, 3.049, 20.752], [8.303, 8.628, 22.558], [4.81, 3.379, 22.565], [2.042, 2.742, 15.962], [3.417, 7.121, 13.758], [4.867, 6.834, 18.891], [7.757, 6.07, 11.855], [4.803, 0.569, 22.51], [10.056, 8.298, 20.748], [3.056, 8.3, 20.748], [9.878, 9.351, 18.085], [8.306, 7.187, 21.033], [2.952, 6.454, 18.226], [2.51, 9.168, 18.136], [4.805, 7.187, 21.034], [3.057, 4.522, 22.14], [2.13, 7.006, 16.432], [1.307, 5.818, 22.509], [6.945, 6.682, 16.676], [2.301, 4.702, 15.797], [9.634, 6.177, 16.591], [5.074, 8.565, 15.262], [8.022, 3.138, 17.075], [8.586, 4.412, 18.5], [8.307, 3.38, 22.565], [8.228, 1.587, 18.767], [10.053, 5.77, 20.553], [1.097, 0.483, 16.814], [8.306, 1.936, 21.04], [4.703, 1.56, 18.966], [1.305, 3.376, 22.568], [3.048, 0.521, 20.554], [6.116, 4.211, 13.136], [3.056, 5.772, 20.554], [10.052, 0.52, 20.555], [2.991, 0.557, 18.417], [4.806, 8.627, 22.561], [6.553, 0.521, 20.554], [1.462, 8.868, 16.422], [7.085, 9.346, 17.763], [1.303, 0.568, 22.512], [6.558, 5.771, 20.55], [6.559, 3.049, 20.751], [3.054, 9.774, 22.139], [3.055, 5.742, 13.234], [7.669, 0.474, 13.344], [2.251, 5.221, 12.068], [7.432, 3.39, 13.617], [4.613, 3.465, 13.568], [6.049, 1.753, 15.201], [3.659, 4.636, 14.195], [9.24, 7.248, 13.858], [0.306, 9.512, 13.467], [7.85, 4.172, 15.269], [1.567, 4.82, 17.809], [4.574, 0.043, 17.049], [8.338, 7.418, 11.152], [5.548, 1.294, 13.141], [5.085, 0.589, 14.553], [6.527, 5.664, 12.802]]}, "structure_after_r2SCAN": {"cell_angstrom": [10.5, 10.5, 28.0], "elements": "O O O O O O O O O O Si O O Si O Si O Si Si Si O O Si O Si Si O O O O O O O O O Si Si Si Si O O O O Si Si Si Si O O O O O O Si O Si Si Si O Si Si O O O Si O O O O O O O Hf O O Hf O O O Hf Hf O Hf O Hf Hf Hf Hf O Hf O O Hf O O O Hf Hf Hf O O O O O O O O O O O O Hf Hf O Hf Hf O O O Hf O O Hf O O O O O Hf O O O O O O Hf O O Hf O O O O Hf Be Be O Be Be Be O O O O O O Be Be O Be", "tags": "0000001010011001100101110011100000010111111100110101001010111010101111111112112222111122112121221122222111122212112212111111212121221221221122221111111111111111", "positions_angstrom": [[5.554, 1.892, 6.408], [6.562, 4.452, 5.9], [10.26, 9.547, 7.846], [0.335, 1.472, 8.964], [4.855, 10.169, 7.773], [3.696, 0.195, 5.432], [0.235, 1.473, 14.48], [0.95, 10.071, 5.519], [9.817, 8.722, 15.718], [6.982, 8.707, 7.874], [5.445, 3.518, 6.703], [5.454, 8.5, 12.585], [3.916, 10.389, 11.492], [2.313, 3.588, 6.336], [0.058, 5.784, 8.111], [4.531, 6.41, 9.718], [4.218, 2.238, 12.48], [0.138, 5.9, 6.497], [1.889, 1.726, 8.568], [4.287, 10.041, 15.432], [4.656, 7.613, 8.678], [1.217, 6.911, 10.155], [4.858, 7.726, 13.864], [7.788, 3.956, 10.212], [2.177, 0.62, 5.892], [10.296, 10.442, 9.174], [8.721, 4.029, 12.888], [1.752, 1.083, 12.393], [6.996, 1.914, 13.886], [8.821, 9.131, 5.815], [3.919, 3.954, 6.245], [5.776, 3.847, 8.292], [0.394, 7.495, 6.147], [2.238, 0.575, 7.501], [6.264, 9.827, 5.632], [5.395, 9.746, 11.594], [7.304, 8.705, 6.26], [3.14, 1.317, 11.556], [10.315, 6.287, 9.641], [5.934, 6.488, 14.018], [8.748, 0.087, 9.775], [5.958, 5.728, 9.982], [3.819, 7.07, 11.039], [2.476, 6.112, 10.756], [7.601, 5.665, 6.343], [6.919, 4.729, 9.096], [9.312, 10.014, 11.188], [2.722, 9.818, 15.09], [7.612, 5.646, 7.965], [3.282, 5.375, 9.477], [9.173, 5.46, 5.896], [9.517, 0.749, 12.277], [2.057, 3.175, 7.884], [10.387, 9.056, 6.303], [0.34, 9.744, 10.552], [5.102, 0.3, 6.289], [9.331, 8.835, 14.1], [5.566, 8.991, 8.638], [10.03, 5.046, 10.716], [0.422, 0.59, 13.141], [8.618, 4.719, 11.412], [7.103, 7.134, 5.806], [8.109, 9.86, 14.239], [1.957, 2.213, 5.47], [0.688, 1.748, 15.988], [1.336, 4.87, 5.986], [5.937, 9.357, 10.145], [8.606, 8.785, 11.919], [5.109, 3.101, 15.111], [9.076, 7.26, 9.865], [2.755, 1.708, 10.0], [6.383, 0.37, 12.223], [5.522, 4.993, 15.542], [6.705, 1.551, 16.587], [0.979, 7.017, 18.99], [1.151, 7.071, 21.047], [9.831, 2.194, 16.825], [8.236, 6.947, 18.869], [8.151, 5.705, 22.522], [9.901, 4.406, 22.151], [4.653, 1.822, 21.05], [4.653, 5.702, 22.519], [6.472, 5.81, 18.439], [3.937, 5.459, 16.736], [9.924, 0.639, 18.444], [9.349, 5.452, 14.68], [6.399, 9.655, 22.149], [6.404, 4.409, 22.15], [1.216, 1.471, 18.991], [6.217, 0.516, 18.224], [6.4, 8.182, 20.757], [0.642, 4.844, 14.695], [1.15, 1.82, 21.051], [6.145, 4.135, 17.429], [1.15, 8.511, 22.572], [8.149, 0.453, 22.526], [8.315, 8.079, 17.141], [10.145, 5.568, 18.408], [9.899, 9.656, 22.15], [2.902, 2.932, 20.765], [9.901, 2.932, 20.763], [8.148, 8.512, 22.569], [4.654, 3.262, 22.576], [1.976, 2.678, 16.108], [3.38, 7.175, 13.726], [4.714, 6.819, 18.904], [7.742, 6.094, 11.851], [4.648, 0.453, 22.522], [9.901, 8.182, 20.76], [2.901, 8.183, 20.76], [9.644, 9.293, 18.134], [8.15, 7.07, 21.044], [2.792, 6.684, 18.118], [2.467, 8.938, 17.93], [4.65, 7.07, 21.045], [2.902, 4.406, 22.152], [1.931, 6.974, 16.272], [1.152, 5.701, 22.52], [6.764, 6.622, 16.661], [2.227, 4.642, 15.841], [9.492, 6.201, 16.592], [5.029, 8.62, 15.213], [7.905, 3.106, 17.077], [8.51, 4.349, 18.484], [8.152, 3.263, 22.576], [8.071, 1.524, 18.782], [9.898, 5.653, 20.564], [1.018, 0.36, 16.839], [8.151, 1.82, 21.051], [4.524, 1.422, 18.976], [1.15, 3.26, 22.579], [2.893, 0.404, 20.565], [6.074, 4.241, 13.105], [2.901, 5.655, 20.565], [9.897, 0.404, 20.566], [2.85, 0.385, 18.412], [4.65, 8.51, 22.573], [6.398, 0.404, 20.565], [1.365, 8.847, 16.12], [6.885, 9.292, 17.719], [1.148, 0.452, 22.524], [6.403, 5.654, 20.562], [6.404, 2.933, 20.762], [2.899, 9.658, 22.15], [2.995, 5.783, 13.254], [7.524, 0.49, 13.392], [2.2, 5.29, 12.074], [7.372, 3.421, 13.615], [4.581, 3.528, 13.565], [5.954, 1.8, 15.196], [3.593, 4.671, 14.197], [9.191, 7.219, 13.875], [0.297, 9.497, 13.582], [7.8, 4.162, 15.292], [1.433, 4.87, 17.762], [4.419, 0.042, 16.989], [8.381, 7.434, 11.196], [5.491, 1.346, 13.109], [5.015, 0.645, 14.516], [6.486, 5.689, 12.779]]}, "run_times": ["melt and quench of 2 cells with the learned potential PET-MAD, 64 runs (160 atoms): 2,552 to 5,423 s each on 4 vCPUs (AMD EPYC, Intel Xeon).", "r²SCAN relaxation, 127 runs (160 atoms): 100 to 763 s each on 16 vCPUs (AMD EPYC, Intel Xeon).", "HSE06 single point, 4 runs (160 atoms): 381 to 795 s each on 16 vCPUs (AMD EPYC, Intel Xeon)."]}